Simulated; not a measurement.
{"formula": "Hg2PdNpO6", "space_group": "C2/m", "property": "band gap", "method": {"name": "HSE06, without phonons or spin–orbit coupling", "program": "dft", "known_error": "We have no test on such magnets, and in our tests on four magnetic dioxides of actinides HSE06 missed the measured gap by 0.3 eV on average."}, "notes": ["Whether the gap is direct is judged in the zone of the magnetic cell, which is twice as large as the crystal's primitive cell and folds its bands.", "Spin–orbit coupling, which is left out, splits a partly filled f shell, and may change this gap markedly.", "The remaining notes are on the crystal's structure and ground state.", "A partly filled 5f shell has several states in r²SCAN, and a calculation can end in one that is up to 0.1 eV per atom above the lowest, with another gap and another ranking of the magnetic orders.", "The ground state's moments on neptunium are the spins alone, without the orbital moments that spin–orbit coupling brings. The real moments on neptunium, and their order, may be quite different, or they may vanish.", "r²SCAN puts the filled 5f levels of neptunium too high and the empty ones too low, so the real gap may be much wider than r²SCAN's, as it was by 1.5 to 2 eV in our tests of three dioxides.", "r²SCAN can choose the wrong magnetic order, or give one to a crystal that really has none."], "caution": "The crystal's structure or ground state is in some doubt; see the notes after the results.", "values": {"band_gap_eV": 2.47, "gap_type": "direct", "least_direct_gap_eV": 2.47, "band_gap_with_spin_orbit_eV": null}, "structure": {"cell": {"a": 10.749, "b": 5.693, "c": 4.881, "beta": 111.67}, "sites": [["Hg", "4i", 0.2156, 0, 0.7029], ["Pd", "2a", 0, 0, 0], ["Np", "2d", 0, 0.5, 0.5], ["O", "4i", 0.3342, 0, 0.1645], ["O", "8j", 0.0898, 0.2341, 0.315]], "relaxed_in": "r²SCAN", "starting_structure": "a calculated one from the Alexandria database"}, "ground_state": {"method": "r²SCAN", "program": "dft", "energy_above_hull_meV_per_atom": 32, "band_gap_eV": 1.13, "band_gap_with_spin_orbit_eV": 1.08, "magnetic_order": "antiferromagnetic", "kind_of_order_is_decided_in_this_method": false}, "notes_on_the_results": {"notes": ["HSE06 with spin–orbit coupling isn't set up here for magnets. The change that the coupling makes in r²SCAN would leave a gap of 2.42 eV, but what it does to this partly filled shell there needn't hold in HSE06.", "The remaining notes are on the crystal's structure and ground state.", "The magnetic order is undecided, since the lowest states are too close to rank with confidence.", "The gap depends on the order: in r²SCAN and on the same k-points, another state, with a net moment of 1.0 μB per formula unit, has a gap that is 0.09 eV narrower."]}, "run_times": {"this_property": ["HSE06 single point with band energies, 2 runs (20 atoms, 30 k-points, bands at 7 k-points, spin-polarised): 5.4 to 11 min each on 16 vCPUs.", "PBEsol+U single point, 2 runs (20 atoms, 12 k-points, spin-polarised): 49 to 54 s each on 4 vCPUs (Intel Xeon).", "PBEsol+U search for the lowest filling of the orbitals (20 atoms, 12 k-points, spin-polarised, light settings): 2.7 min on 4 vCPUs (Intel Xeon).", "Together these used 4.7 vCPU-hours."]}}